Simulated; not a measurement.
{"formula": "Ag2Ta2O7", "space_group": "Fd-3m", "property": "optical response and colour of a metal", "method": {"name": "r²SCAN", "program": "dft", "known_error": "In our tests on 21 metals, its reflectance near 633 nm missed the measured one by 4 percentage points in the median, but by 19 to 28 in copper, TiN and AuAl₂, and in an earlier test by 38 in VN."}, "notes": ["The spectrum is that of independent particles, without local fields or spin–orbit coupling. The free electrons' damping isn't calculated, but taken as 0.1 eV. The transitions between bands are smeared by 0.1 eV, and their lifetimes, which would smooth peaks and dips, are left out.", "A reflectance is a flat surface's at normal incidence, and the colour is that of its mirror reflection in daylight. They and ε are means over polarisations. The film is free-standing and has that mean ε, and the sunlight is AM1.5G. The sphere is far smaller than the wavelength, and a value for a range is a mean over photon energy. The dip is the lowest clear local minimum from 390 to 750 nm, and its place is only rough.", "These are the figures of the magnetic order that is given, and can change much with that order. The plasma energy and colour can be far off if the moments are false.", "The lowest plasmon is taken as the first energy at which ε₁ rises through zero with an ε₂ under 2, or under 5 if that zero is sharp.", "The remaining notes are on the crystal's structure and ground state.", "Without a U, r²SCAN can turn an insulating oxide or halide with moments into a metal.", "r²SCAN can give a metal moments that are too large, or that the real one lacks, and can choose the wrong order."], "caution": "The crystal's structure or ground state is in some doubt; see the notes after the results.", "structure": {"origin_choice": 2, "cell": {"a": 10.397}, "sites": [["Ag", "16c", 0, 0, 0], ["Ta", "16d", 0.5, 0.5, 0.5], ["O", "8a", 0.125, 0.125, 0.125], ["O", "48f", 0.4327, 0.125, 0.125]], "relaxed_in": "r²SCAN", "starting_structure": "a calculated one from the Alexandria database"}, "values": {"unscreened_plasma_energy_of_free_electrons_eV": 1.48, "lowest_plasmon_eV": null, "interband_onset_eV": null, "reflectance_percent": {"450 nm": 12, "550 nm": 9, "633 nm": 8, "650 nm": 13}, "permittivity_at_633_nm": {"ε1": 1.2, "ε2": 1.5}, "dip_in_reflectance": {"wavelength_nm": 620, "reflectance_percent": 7}, "interband_ε2": {"0.5 eV": 2.9, "0.75 eV": 5.2, "1 eV": 10, "1.25 eV": 8.2, "1.5 eV": 6.9, "2 eV": 1.4, "3 eV": 1.0, "5 eV": 6.8}, "colour_CIELAB": {"L*": 36, "a*": 1, "b*": -9, "C*": 9}, "sunlight_absorbed_by_an_opaque_piece_percent": 77, "daylight_through_a_10_nm_film_percent": 86, "absorption_of_a_small_sphere_in_water_um2_per_um3": {"400 to 700 nm": 9.1, "700 to 1350 nm": 13}, "mean_interband_ε2_from_800_to_2500_nm": 7.0}, "ground_state": {"method": "r²SCAN", "program": "dft", "energy_above_hull_meV_per_atom": 72, "magnetic_order": "ferromagnetic", "kind_of_order_is_decided_in_this_method": false}, "notes_on_the_results": {"notes": ["The mean ε₁ first rises through zero at 0.49 eV, but with an ε₂ of 4.7 that is too damped to count as a plasmon. With such a loss a zero counts only if its width is under a fifth of its energy, and this one's width is 0.18 eV, which depends on the assumed damping. The mean ε has no plasmon up to 24 eV.", "Up to 8 eV, the mean ε₂ of the transitions between bands has local peaks of 11 at 1.1 eV, 1.6 at 3.2 eV and 8.1 at 4.8 eV. It is already over 1 at 0.3 eV, the lowest energy that is looked at, so no onset is given. But it falls under 1 higher up. Counting only energies below 5 eV, it stays there longest from 3.35 eV, and that stretch ends at 4.36 eV.", "Between 0.5 and 5 eV, a small sphere of it in water absorbs with its most prominent peak at 1.78 eV, where its cross-section for each volume is 28 μm² per μm³ and ε is −0.08 + 3.6i. By 5 eV that cross-section has risen further, to 33. The sphere's plasmon needs ε₁ near −3.5 and a small ε₂.", "The remaining notes are on the crystal's structure and ground state.", "The magnetic order is undecided, since the lowest states are too close to rank with confidence."]}, "run_times": {"this_property": ["r²SCAN single point with independent-particle optics (22 atoms, 8×8×8 k-mesh, 217 bands, k·p interpolation between the k-points, spin-polarised): 2.1 min on 16 vCPUs (Intel Xeon)."]}}